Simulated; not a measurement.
{"formula": "Ca2PtCuN", "space_group": "P4/mmm", "property": "electric field gradients and quadrupole couplings", "method": {"name": "r²SCAN", "program": "dft", "known_error": "In our tests on 74 crystals, 83 quadrupole couplings of various elements lay typically 10% from the measured ones, and within 25% four times in five, though small ones can be far off."}, "notes": ["The gradients are for atoms at rest. Vzz is the tensor's principal value of largest size. A coupling is the size of eQVzz/h, for the isotope's tabulated quadrupole moment Q (Stone, IAEA, INDC(NDS)-0833, 2021).", "Spin–orbit coupling is left out, which can move the gradients at and beside Pt. In our tests it moved some heavy elements' by next to nothing, and Bi's in Bi₂Se₃ by over half."], "caution": "Some of these results are doubtful; see the notes after them.", "values": {"sites": {"Ca": {"Vzz_1e21_V_per_m2": -6.58, "asymmetry": 0.26, "isotope": "43Ca", "quadrupole_coupling_size_MHz": 6.5, "highest_NQR_line_MHz": 1.38}, "Pt": {"Vzz_1e21_V_per_m2": null}, "Cu": {"Vzz_1e21_V_per_m2": -9.82, "asymmetry": 0.0, "Vzz_axis": "along c (towards a neighbouring N)", "isotope": "63Cu", "quadrupole_coupling_size_MHz": 52.2, "highest_NQR_line_MHz": 26.1}, "N": {"Vzz_1e21_V_per_m2": 3.63, "asymmetry": 0.0, "isotope": "14N", "quadrupole_coupling_size_MHz": 1.8, "highest_NQR_line_MHz": 1.35}}}, "structure": {"cell": {"a": 4.897, "c": 3.675}, "sites": [["Ca", "2e", 0, 0.5, 0.5], ["Pt", "1a", 0, 0, 0], ["Cu", "1c", 0.5, 0.5, 0], ["N", "1d", 0.5, 0.5, 0.5]], "relaxed_in": "r²SCAN", "starting_structure": "a calculated one from the Alexandria database"}, "ground_state": {"method": "r²SCAN", "program": "dft", "energy_above_hull_meV_per_atom": 89, "magnetic_order": "none"}, "notes_on_the_results": {"notes": ["In 10²¹ V/m², Vzz comes out as −2.21 (asymmetry 0.00) at Pt. That isn't given as a value, since it's what is left of large parts that cancel, on which our codes have disagreed.", "By Löwdin's projections, Cu's d orbitals hold 9.56 electrons, and dxy + dx²−y² − (dxz + dyz)/2 − dz² is +0.29, with z along the axis of Vzz. These counts move charge from anions to cations, so they compare only between sites with like neighbours, and to about 0.03 electron. A positive imbalance makes Vzz more positive, but uneven p orbitals, which aren't counted, often outweigh it.", "At Ca and N, a coarser mesh of k-points may change the gradient by up to a quarter, or by 0.04 × 10²¹ V/m² where it is small.", "The remaining notes are on the crystal's structure and ground state.", "The ground state's bands, in r²SCAN, touch or overlap only slightly, and that functional can close a real gap.", "Spin–orbit coupling takes the ground state's density of states at the Fermi level from 0.10 to 0.12 per eV per atom."]}, "run_times": {"this_property": ["r²SCAN single point with electric field gradients, 2 runs (5 atoms): 27 s (1,944 k-points) and 47 s (4,320 k-points) on 4 vCPUs (Intel Xeon).", "r²SCAN single point (5 atoms, 980 k-points): 18 s on 4 vCPUs (Intel Xeon).", "Together these used 6.1 vCPU-minutes."]}}